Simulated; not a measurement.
{"film": "WSi2", "face": "tetragonal WSi₂(112)", "precursor": "WOCl4", "co_reactants": ["SiH2Cl2"], "about": "A calculated cycle of thermal atomic layer deposition (ALD), in growth on one face of the film itself, so it says nothing of nucleation on another material. Its values are calculated, and use a measurement only where they say so. The precursor and the process may never have been tried, and volatility wasn't calculated. * marks an adsorbed species, (g) a gas and (s) a solid. Formulas show which atoms are joined, and no multiple bonds.", "caveat": "In rev-vdW-DF2's tests of this slab with Cl, CO and an adatom, a finer k-mesh than the energies' moved an energy of adsorption by up to 0.005 eV (0.3%), a wider cell (where the site was the same) by 0.04 eV (2.4%), and more held layers by 0.09 eV (5.5%), where the percentages are of those energies' mean size. Its outer atoms shift off their symmetric places, in patterns that lie within 0.02 eV a cell of one another. The film is taken to be this form of the crystal, though it may grow in another, or be amorphous.", "series": ["Thermal ALD on tetragonal WSi₂(112) with SiH2Cl2, in which the metal's precursor changes", "Thermal ALD on tetragonal WSi₂(112) from WOCl4, in which the co-reactant changes", "Thermal ALD from WOCl4 and SiH2Cl2, in which the film or its face changes"], "conditions": "WOCl4 at 10 Pa for 2 s, then SiH2Cl2 at 100 Pa for 10 s, each followed by 5 s in vacuum.", "method": {"slab": "The slab was cut from the crystal at rev-vdW-DF2's lattice (a = 3.226, c = 7.858 Å), and is 8.4 Å thick, with its lowest 57% of atoms held and Si outermost. In rev-vdW-DF2 it had the lowest surface energy of 19 endings of 9 low-index faces that aren't polar, each in its smallest cell, at chemical potentials midway between those of the film's equilibria with its two neighbouring solids.", "dft": "Plane-wave PAW DFT in our DFT code. Each adsorbed fragment and each step was calculated alone on a slab about 11 to 14 Å wide. Learned potentials proposed poses and paths, and rev-vdW-DF2 gave the structures and the adsorbates' harmonic vibrations. r²SCAN+rVV10, optB88-vdW and RPBE are single points on those. optB88-vdW is close kin to rev-vdW-DF2, so their agreement shows little. RPBE has no dispersion, and can leave a molecule unbound on those structures, which acts as a false barrier to its landing, so its kinetics means little for bulky precursors.", "network": "The steps were listed by rule: the loss of each ligand, the scissions of small fragments, chosen transfers of H and of ligands, and the ways to volatile products. A step outside that list may be faster. A metal complex or silane that any of our cycles doses is taken only in the pose in which it lands, even where a step makes it on the face. Some have a form that is lower by 0.2 to about 2 eV, so such a step can be far too slow.", "rates": "Harmonic transition-state theory, on the adsorbates' own modes less a saddle's lowest, with those under 50 cm⁻¹ raised to that, and ideal gases with their full entropy. There's no tunnelling, and equivalent paths count once. Diffusion and a molecule's landing in its adsorbed state are assumed to have no barrier. An atom joins or leaves a solid, with no barrier, as a bare adatom. On a flat face a lone one usually lies well above the solid, so the last ligand may leave more easily at a real step or island. A metal atom can also do so with one of the face's O, as at a kink, and in a further run with one halogen. Either can give etching, which may or may not be real. Where DFT's layers of a compound film's own elements, or of Al or Zn, gather into islands, atoms also pass straight between those and the solids, which can speed etching as well as growth, though a step's values are a lone adatom's. Other atoms first have to leave theirs.", "simulation": "Our own mean-field rate equations, with 15 sites a nm² and nothing fitted to measurements, ran from the clean face for up to 100 cycles. Residues can go on building up for thousands, so even a growth that isn't marked as still changing may later fall, or stop. By-products never return, one with a metal, Si or B but no C or H leaves no faster than its vapour pressure in that functional allows (where it isn't also a reactant, and the calculated solids and 100 Pa of O2 can make it up; RPBE's is often many powers of ten above the others', and can give false etching), and the face keeps its structure. In a cycle, residues stay on top and block the face, and a solid that their chemical potentials favour is only noted. The precursor was also run by itself, on the steps that all its cycles on this face share, and once more with its metal's carbides, nitrides, oxides and phosphides free to grow and one atomic layer of the film within reach. Any carbon of its own can also become graphite, with no barrier, in a third such run, and in no other. In those three its own O, and its N except on a nitride, are crowded as its other fragments are. No other solid has a surface of its own, so the model can miss the growth of an oxide that ends a real window. The cycles ended sooner only where they repeated exactly, or were very slow to integrate. Any others are marked as still changing if their deposit varied by over 5% plus 0.005 atoms a nm² in the last 30, unless they swing. A swing's mean can depend on the time steps. The metal and each calculated compound of the film's two elements can grow, with no barrier to nucleation or to mixing, though a bare metal atom reaches a compound only through its pure solid, and one atomic layer of the earlier film can react in each cycle, or in the whole of a reactant's run by itself. Many windows rest on that depth. Si or B that nothing takes up stays adsorbed, so its dose limits itself by assumption. Bare foreign adatoms that are under 1e-20 a site name no solid, unless the face also holds islands of them, or bare carbon chains.", "crowding": "A fragment's binding weakens as in DFT's layers of it, or of one with the same two or more atoms other than H, and steeply beyond the densest, which a small cell can make too sharp for a large ligand. Any other, and NH3, is raised by the layer's spreading pressure times its van der Waals footprint, and if it's volatile by at most its binding. Any attraction in DFT's layers is left out, unless single atoms gather into islands. A gas with a calculated vapour pressure counts as volatile above 1e-4 Pa, a sharp switch that can itself start or stop the growth. Only this cycle's own layers lend their curves, so another cycle on this face may crowd the same fragment differently. A molecule that may lie on top of the layer takes almost no room, so one that evaporates slowly can pile up past a layer. A metal complex's saddle is raised as its reactants are, and any other by the mean of its two sides. There are no hydrogen bonds between unlike species, so NH3 and H2O are hindered too much. In 5678 of our rev-vdW-DF2 calculations of a fragment or a saddle in a layer of another, made after this rule was chosen, the mean rise was 0.52 eV, and 0.80 eV by this rule, whose mean error was 0.50 eV (77% of the rises' mean size). 40% of those layers were of O, CO, Cl or F, and 75% on pure metals. A full layer can jam, since a step's products need their whole size in it, which can give a false lack of growth. Growth can be very sensitive to those sizes: making one residue 7% smaller cut one cycle's a hundredfold, and giving fragments that differ only in H their own sizes, in place of one, moved some onsets by over 200 K, in several functionals alike. The model also assumes that H crowds only H, that bare metal atoms crowd only each other, that a co-reactant's own O, N, halogen, Si, B, Al or Zn species crowd only each other (but for O beside a halide or oxide precursor), and that all the rest crowd each other. In DFT's layers those groups do crowd each other. The assumption stands in for a real layer's defects and for reactions on top of it, so the groups' amounts can add up to more than a real face holds. One further run has a single group."}, "checks_against_measurements": ["This model missed our pass mark against published processes (70% of each outcome right, and temperatures within 50 K, better than guessing their median and 75% in order). So did an earlier version, whose cases guided its changes. It ran at its own doses, on flat faces, and is fitted to no case, but wasn't built blind to any. Growth counted, self-limited or not, at any temperature that the paper tried, unless one foreign solid stayed favoured. The figures are rev-vdW-DF2's. Its new cases are too few for a pass. Of 6 processes that grew the metal, it grew it in 3, but all of those are just old cases with one more dose. In 6 that grew an oxide or a nitride, it grew no metal, but nothing else either. For 7 precursors, its temperatures of decomposition were a mean 219 K from the published ones (42% of the absolute temperature; +162 K with its sign), or 120 K (23%; +40 K) if their carbon can become graphite, against 85 K for guessing their median. Many of the published ones are only upper bounds, and one is disputed. On the old cases, which are no test of the changes, it grew the metal in 19 of the 24 that did (RPBE in 4, and rev-vdW-DF2 in 2 if every adsorbate crowds every other), and wrongly in 3 of the 11 that didn't. It was off by 78 K (16%; +58 K) in 18 lowest reported temperatures of growth, against 47 K for guessing, and by 267 K (50%; +255 K) in 8 of decomposition, or 126 K (24%; +37 K) with graphite, against 86 K. Temperatures outside 50 to 650 °C count as those ends, and without graphite 9 of the 15 precursors didn't decompose below 650 °C. Most of the processes that grew the metal burn the ligands of Ru, Rh or Ir, and none confirms the model's growth from a chloride, or of a silicide or an aluminide.", "Against the tabulated enthalpies of 26 whole reactions of 12 precursors (halides, carbonyls and RuO₄), for each molecule of precursor, the mean absolute error was 1.57 eV (47% of the mean size) in rev-vdW-DF2, 1.59 (47%) in r²SCAN+rVV10, 1.94 (57%) in optB88-vdW and 1.76 (52%) in RPBE. Every one was too far uphill in every method, so the methods' spread doesn't show this error. VASP repeated three of them in all but RPBE, and was a further 0.05 to 0.36 eV uphill (2% to 13% of the error). In rev-vdW-DF2, 93 differences between them of over 0.3 eV (5.1 on average) were 15% off, and 95% had the right sign. So rev-vdW-DF2 missed our pass mark (0.5 eV and 15%). For 3 that burn two precursors' ligands, the mean absolute error was 5.53 eV (8.9% of the mean size) in rev-vdW-DF2, 4.46 (7.1%) in r²SCAN+rVV10, 5.67 (9.1%) in optB88-vdW and 4.88 (7.8%) in RPBE. So rev-vdW-DF2 missed our pass mark (the same).", "Against 15 barriers of small molecules on Ru, Rh, Ir and NiAl, derived from measurements (three are those of functionals that match molecular beams, one of them RPBE), the mean absolute error was 0.41 eV (46% of the mean size) in rev-vdW-DF2, 0.50 (55%) in r²SCAN+rVV10, 0.35 (39%) in optB88-vdW and 0.16 (18%) in RPBE. On average rev-vdW-DF2 put the 7 from the gas 0.56 eV (77%) too low, the 5 splittings on the surface 0.29 eV (31%) too low and the 3 recombinations 0.28 eV (22%) too high. In rev-vdW-DF2, 29 differences between them of over 0.2 eV (0.87 on average) were 58% off, and 86% had the right sign. So rev-vdW-DF2 missed our pass mark (0.2 eV and 25%, with differences under 50% off and 85% right in sign). RPBE met it. Trends between faces are barely tested. No measured case had a halogen, a precursor or a large ligand, or was on Mo or a silicide.", "Against 9 binding energies of H, O and small molecules on Ru, Rh and Ir, derived from measurements, the mean absolute error was 0.33 eV (29% of the mean size) in rev-vdW-DF2, 0.49 (43%) in r²SCAN+rVV10, 0.33 (29%) in optB88-vdW and 0.29 (25%) in RPBE. In rev-vdW-DF2, all of them were too strong. RPBE's error is mostly that of NH₃ and two alkanes, which it binds too weakly or not at all. In rev-vdW-DF2, 7 differences between them of over 0.2 eV (0.61 on average) were 25% off, and 100% had the right sign. So rev-vdW-DF2 missed our pass mark (0.2 eV and 25%, with differences under 50% off and 85% right in sign). Trends between faces are barely tested. No measured case had a halogen, a precursor or a large ligand, or was on Mo or a compound."], "this_network": {"fragments": 47, "steps": {"with a saddle": 64, "with no saddle on their lowest proposed path": 4, "with an estimated top": 3, "dropped, since a fragment of theirs falls apart by itself": 2}, "layers": 9}, "how_steps_are_given": "Each functional's list is the reaction energy and the barrier (electronic, in eV), and log10 of the rate constant per second at 200, 300 and 400 °C. All are for the bare face, and count from reactants that lie apart, so crowding changes them. A rate is the constant times each reactant's coverage, and a landing's is for one site at its dose's pressure. The bonds and the prefactor are rev-vdW-DF2's, and the prefactor goes with the electronic barrier at 300 °C. The lists of fastest steps rank only scissions, chosen transfers and desorption, and not additions or most other reverse steps, which may be faster.", "cycle": {"simulation": "rev-vdW-DF2's at 400 °C", "outcome": "no growth of WSi2, with solid SiO2 favoured", "route": "A closed route for one unit of film, which doesn't run at any useful rate. It's pieced together from the commonest steps in any of that simulation's cycles, with a preference for taking up a co-reactant and for ordinary by-products.", "net": {"reaction": "WOCl4(g) + 4 SiH2Cl2(g) → WSi2(s) + SiCl4(g) + SiCl3OH(g) + H2(g) + 5 HCl(g)", "electronic energy, and free energy at 200, 300 and 400 °C with each gas at 1 bar, in eV": {"rev-vdW-DF2": [-0.1, -1.6, -1.91, -2.21], "r²SCAN+rVV10": [-0.3, -1.8, -2.1, -2.41], "optB88-vdW": [0.71, -0.79, -1.1, -1.41], "RPBE": [0.41, -1.09, -1.39, -1.7]}, "agreement": "The functionals agree on the sign at 300 °C, where they differ by up to 1.00 eV, or 62% of its mean size.", "by_other_methods": {"about": "Enthalpy at 298 K, partly from measurement. The gases and the solid's free atoms are in each method, in Gaussians, with rev-vdW-DF2's vibrations. The atoms condense by their elements' measured enthalpies of sublimation (CRC Handbook, 2000), and a compound forms from its elements in rev-vdW-DF2. It has no spin–orbit coupling, whose lowering of a heavy atom would put deposition further downhill. No rate or simulation uses it. Against the tabulated enthalpies of 12 reductions of gaseous halides and oxides by H₂, the mean absolute error was 0.46 eV (20% of the mean size) in ωB97M-V, 0.55 (23%) in ωB97M(2) and 0.35 (15%) in CCSD(T). So ωB97M-V missed our pass mark (0.5 eV and 15%). On the 26 reactions by which the slabs' methods were checked, the mean absolute error was 0.72 eV (21% of the mean size) in ωB97M-V, 0.85 (25%) in ωB97M(2) and 0.32 (9.4%) in CCSD(T). On the 3 that burn ligands, the mean absolute error was 1.68 eV (2.7% of the mean size) in ωB97M-V, 1.68 (2.7%) in ωB97M(2) and 0.32 (2.1%) in CCSD(T) (on the 1 that gave a value). No scored case had Rh or Ir.", "enthalpy_at_25_°C_eV": {"CCSD(T)": -1.18, "ωB97M-V": -1.38, "ωB97M(2)": -0.58}}}, "doses": [{"dose": "WOCl4", "sum": "WOCl4(g) + Si* → W(s) + SiCl4(g) + O*", "steps": [{"step": "WOCl4(g) → WOCl4*", "rev-vdW-DF2": [-2.32, 0.0, 3.6, 3.6, 3.6], "r²SCAN+rVV10": [-2.55, 0.0, 3.6, 3.6, 3.6], "optB88-vdW": [-2.41, 0.0, 3.6, 3.6, 3.6], "RPBE": [-0.83, 0.0, 3.6, 3.6, 3.6]}, {"step": "WOCl4* → WOCl3* + Cl*", "rev-vdW-DF2": [-1.2, 0.36, 8.6, 9.3, 9.8], "r²SCAN+rVV10": [-1.39, 0.26, 9.7, 10.2, 10.5], "optB88-vdW": [-1.09, 0.34, 8.8, 9.4, 9.9], "RPBE": [0.36, 8.7, 9.3, 9.8], "bonds_at_the_saddle": "W–Cl 3.79 Å", "log10_prefactor": 12.5}, {"step": "WOCl3* → WOCl2* + Cl*", "rev-vdW-DF2": [-0.8, 0.05, 12.4, 12.5, 12.5], "r²SCAN+rVV10": [-1.02, 0.0, 13.0, 13.1, 13.1], "optB88-vdW": [-0.74, 0.1, 11.9, 12.0, 12.2], "RPBE": [-1.02, 0.05, 12.4, 12.5, 12.6], "bonds_at_the_saddle": "W–Cl 2.89 Å", "log10_prefactor": 13.0}, {"step": "WOCl2* → WOCl* + Cl*", "rev-vdW-DF2": [-1.01, 0.1, 11.6, 11.8, 12.0], "r²SCAN+rVV10": [-1.03, 0.1, 11.6, 11.8, 12.0], "optB88-vdW": [-1.03, 0.07, 12.0, 12.1, 12.2], "RPBE": [-1.34, 0.02, 12.5, 12.6, 12.6], "bonds_at_the_saddle": "W–Cl 3.07 Å", "log10_prefactor": 12.7}, {"step": "WOCl* → WO* + Cl*", "rev-vdW-DF2": [0.09, 0.54, 6.5, 7.5, 8.2], "r²SCAN+rVV10": [0.19, 0.59, 6.0, 7.1, 7.9], "optB88-vdW": [0.1, 0.56, 6.4, 7.4, 8.1], "RPBE": [-0.16, 0.54, 6.6, 7.6, 8.3], "bonds_at_the_saddle": "W–Cl 3.04 Å", "log10_prefactor": 12.3}, {"step": "WO* → W(s) + O*, as at a kink, with no saddle by assumption", "reaction_energy_eV": {"rev-vdW-DF2": -0.54, "r²SCAN+rVV10": -0.7, "optB88-vdW": -0.56, "RPBE": -0.1}}, {"step": "Cl* + Si* → SiCl*", "rev-vdW-DF2": [0.58, 0.9, 2.6, 4.3, 5.5], "r²SCAN+rVV10": [0.56, 0.95, 2.1, 3.9, 5.1], "optB88-vdW": [0.51, 0.86, 3.1, 4.7, 5.8], "RPBE": [0.59, 0.98, 1.8, 3.6, 4.9], "bonds_at_the_saddle": "Si–Cl 2.27 Å", "log10_prefactor": 12.2}, {"step": "SiCl* + Cl* → SiCl2*", "rev-vdW-DF2": [0.26, 0.55, 6.5, 7.6, 8.3], "r²SCAN+rVV10": [0.29, 0.65, 5.5, 6.7, 7.5], "optB88-vdW": [0.25, 0.57, 6.3, 7.4, 8.1], "RPBE": [0.37, 0.7, 5.0, 6.3, 7.2], "bonds_at_the_saddle": "Cl–Si 2.30 Å", "log10_prefactor": 12.4}, {"step": "SiCl2* + Cl* → SiCl3*", "rev-vdW-DF2": [0.4, 0.62, 5.8, 6.9, 7.7], "r²SCAN+rVV10": [0.46, 0.72, 4.8, 6.1, 7.0], "optB88-vdW": [0.33, 0.67, 5.2, 6.5, 7.4], "RPBE": [0.19, 0.81, 3.8, 5.3, 6.3], "bonds_at_the_saddle": "Si–Cl 2.60 Å", "log10_prefactor": 12.4}, {"step": "SiCl3* + Cl* → SiCl4*", "rev-vdW-DF2": [1.52, 1.95, -8.5, -4.9, -2.3], "r²SCAN+rVV10": [1.64, 2.19, -11.0, -6.9, -4.1], "optB88-vdW": [1.52, 1.95, -8.5, -4.9, -2.3], "RPBE": [1.43, 2.19, -10.9, -6.9, -4.0], "bonds_at_the_saddle": "Cl–Si 2.20 Å", "log10_prefactor": 12.3}, {"step": "SiCl4* → SiCl4(g)", "rev-vdW-DF2": [0.41, 0.41, 11.9, 12.5, 12.9], "r²SCAN+rVV10": [0.43, 0.43, 11.8, 12.4, 12.7], "optB88-vdW": [0.52, 0.52, 10.8, 11.6, 12.1], "RPBE": [-0.23, 0.0, 13.0, 13.1, 13.1], "log10_prefactor": 16.1}]}, {"dose": "SiH2Cl2", "sum": "W(s) + 4 SiH2Cl2(g) + O* → WSi2(s) + SiCl3OH(g) + H2(g) + 5 HCl(g) + Si*", "steps": [{"step": "SiH2Cl2(g) → SiH2Cl2*", "times": "4", "rev-vdW-DF2": [-0.38, 0.0, 4.9, 4.9, 4.8], "r²SCAN+rVV10": [-0.39, 0.0, 4.9, 4.9, 4.8], "optB88-vdW": [-0.46, 0.0, 4.9, 4.9, 4.8], "RPBE": [0.18, 0.18, -0.2, 0.4, 0.8]}, {"step": "SiH2Cl2* → SiHCl2* + H*", "times": "4", "rev-vdW-DF2": [-1.25, 0.25, 10.0, 10.3, 10.5], "r²SCAN+rVV10": [-1.42, 0.3, 9.5, 9.9, 10.1], "optB88-vdW": [-1.23, 0.33, 9.2, 9.6, 9.9], "RPBE": [-1.22, 0.31, 9.3, 9.7, 10.0], "bonds_at_the_saddle": "Si–H 1.57 Å", "log10_prefactor": 12.5}, {"step": "SiHCl2* → SiCl2* + H*", "times": "4", "rev-vdW-DF2": [-0.33, 0.55, 6.8, 7.7, 8.4], "r²SCAN+rVV10": [-0.42, 0.65, 5.7, 6.8, 7.6], "optB88-vdW": [-0.25, 0.62, 6.1, 7.1, 7.9], "RPBE": [-0.14, 0.63, 6.0, 7.1, 7.8], "bonds_at_the_saddle": "Si–H 1.64 Å", "log10_prefactor": 12.6}, {"step": "SiCl2* → SiCl* + Cl*", "times": "3", "rev-vdW-DF2": [-0.26, 0.29, 9.4, 10.0, 10.4], "r²SCAN+rVV10": [-0.29, 0.36, 8.8, 9.4, 9.9], "optB88-vdW": [-0.25, 0.33, 9.1, 9.7, 10.1], "RPBE": [-0.37, 0.32, 9.1, 9.7, 10.1], "bonds_at_the_saddle": "Cl–Si 2.30 Å", "log10_prefactor": 12.6}, {"step": "SiCl2* + Cl* → SiCl3*", "values": "as above"}, {"step": "2 H* → H2*", "rev-vdW-DF2": [1.08, 1.73, -4.5, -1.4, 0.8], "r²SCAN+rVV10": [1.31, 1.92, -6.5, -3.0, -0.6], "optB88-vdW": [1.08, 1.8, -5.2, -2.0, 0.3], "RPBE": [1.06, 1.8, -5.1, -1.9, 0.3], "bonds_at_the_saddle": "H–H 0.95 Å", "log10_prefactor": 13.8}, {"step": "H2* → H2(g)", "rev-vdW-DF2": [0.06, 0.06, 11.3, 11.2, 11.2], "r²SCAN+rVV10": [0.06, 0.06, 11.4, 11.3, 11.2], "optB88-vdW": [0.08, 0.08, 11.1, 11.1, 11.1], "RPBE": [-0.02, 0.0, 12.2, 12.0, 11.8], "log10_prefactor": 11.8}, {"step": "H* + O* → OH*", "rev-vdW-DF2": [0.13, 1.55, -2.8, 0.0, 1.9], "r²SCAN+rVV10": [0.21, 1.77, -5.1, -1.9, 0.3], "optB88-vdW": [0.19, 1.63, -3.6, -0.7, 1.4], "RPBE": [-0.07, 1.6, -3.3, -0.5, 1.6], "bonds_at_the_saddle": "O–H 1.28 Å", "log10_prefactor": 13.6}, {"step": "SiCl3* + OH* → SiCl3OH*", "rev-vdW-DF2": [1.12, 1.76, -6.4, -3.1, -0.8], "r²SCAN+rVV10": [1.19, 1.99, -8.9, -5.2, -2.6], "optB88-vdW": [1.13, 1.76, -6.4, -3.1, -0.8], "RPBE": [1.09, 1.9, -7.9, -4.4, -1.9], "bonds_at_the_saddle": "O–Si 1.70 Å", "log10_prefactor": 12.3}, {"step": "SiCl3OH* → SiCl3OH(g)", "rev-vdW-DF2": [0.54, 0.54, 11.7, 12.6, 13.1], "r²SCAN+rVV10": [0.59, 0.59, 11.1, 12.1, 12.7], "optB88-vdW": [0.63, 0.63, 10.8, 11.8, 12.4], "RPBE": [-0.12, 0.0, 13.0, 13.1, 13.1], "log10_prefactor": 17.3}, {"step": "SiCl* + H* → HCl* + Si*", "times": "5", "rev-vdW-DF2": [1.27, 1.53, -1.7, 1.0, 2.9], "r²SCAN+rVV10": [1.5, 1.88, -5.5, -2.1, 0.2], "optB88-vdW": [1.37, 1.62, -2.7, 0.2, 2.2], "RPBE": [1.23, 1.54, -1.9, 0.9, 2.8], "bonds_at_the_saddle": "Si–Cl 2.89 Å, Cl–H 1.54 Å", "log10_prefactor": 14.4}, {"step": "HCl* → HCl(g)", "times": "5", "rev-vdW-DF2": [0.27, 0.27, 11.5, 11.9, 12.1], "r²SCAN+rVV10": [0.29, 0.29, 11.3, 11.7, 12.0], "optB88-vdW": [0.3, 0.3, 11.2, 11.6, 11.9], "RPBE": [-0.02, 0.0, 13.0, 13.1, 13.1], "log10_prefactor": 14.2}, {"step": "Cl* + Si* → SiCl*", "times": "2", "values": "as above"}, {"step": "1/2 W(s) + Si* → 1/2 WSi2(s)", "times": "2", "reaction_energy_eV": {"rev-vdW-DF2": -0.52, "r²SCAN+rVV10": -0.62, "optB88-vdW": -0.48, "RPBE": -0.51}}]}]}, "competing_reactions": {"fastest_steps_of_each_reactant_and_ligand": {"WOCl4*": [{"step": "WOCl4* → WOCl3* + Cl*", "values": "as above"}, {"step": "WOCl4* + Si* → WOCl3* + SiCl*", "rev-vdW-DF2": [-0.62, 0.46, 7.1, 8.0, 8.6], "r²SCAN+rVV10": [-0.84, 0.48, 7.0, 7.9, 8.5], "optB88-vdW": [-0.58, 0.56, 6.1, 7.1, 7.9], "RPBE": [-0.45, 0.6, 5.7, 6.8, 7.6], "bonds_at_the_saddle": "W–Cl 2.50 Å, Cl–Si 2.37 Å", "log10_prefactor": 12.1}, {"step": "WOCl4* → WCl2* + 2 Cl* + O*", "note": "No minimum was found for WCl4*, whose pieces stand for it.", "rev-vdW-DF2": [-2.58, 1.7, 3.6, 5.0], "r²SCAN+rVV10": [-3.05, 0.97, 2.5, 4.3, 5.6], "optB88-vdW": [-2.43, 1.13, 0.8, 2.9, 4.3], "RPBE": [-2.8, 1.24, -0.3, 1.9, 3.6], "bonds_at_the_saddle": "W–O 2.21 Å", "log10_prefactor": 12.8}, {"step": "WOCl4* → WOCl4(g)", "rev-vdW-DF2": [2.32, 2.32, -6.5, -2.4, 0.5], "r²SCAN+rVV10": [2.55, 2.55, -9.0, -4.4, -1.3], "optB88-vdW": [2.41, 2.41, -7.5, -3.2, -0.2], "RPBE": [0.83, 0.83, 9.4, 10.8, 11.7], "log10_prefactor": 18.0}], "SiH2Cl2*": [{"step": "SiH2Cl2* → SiH2Cl2(g)", "rev-vdW-DF2": [0.38, 0.38, 12.2, 12.7, 13.0], "r²SCAN+rVV10": [0.39, 0.39, 12.1, 12.6, 12.9], "optB88-vdW": [0.46, 0.46, 11.4, 12.0, 12.4], "RPBE": [-0.18, 0.0, 13.0, 13.1, 13.1], "log10_prefactor": 16.0}, {"step": "SiH2Cl2* → SiHCl2* + H*", "values": "as above"}, {"step": "SiH2Cl2* → SiH2Cl* + Cl*", "rev-vdW-DF2": [-1.27, 0.48, 7.0, 7.9, 8.5], "r²SCAN+rVV10": [-1.41, 0.58, 6.0, 7.0, 7.7], "optB88-vdW": [-1.26, 0.49, 6.9, 7.8, 8.4], "RPBE": [-1.24, 0.61, 5.7, 6.8, 7.5], "bonds_at_the_saddle": "Cl–Si 2.17 Å", "log10_prefactor": 12.1}]}, "the_precursor_alone": {"about": "One dose and purge of the precursor on the clean face at 400 °C, in rev-vdW-DF2's simulation.", "gases_given_off_less_taken_up_per_nm2": {"WOCl4(g)": -18, "WOCl3(g)": 13, "SiCl2(g)": 6.7, "SiCl4(g)": 3.3, "WCl4(g)": 0.6, "WO2Cl2(g)": 0.48}, "left_on_each_nm2": {"O*": 4.2, "Cl*": 3.6}, "doubt": "For its gases to leave at 400 °C, the model's crowding has to weaken their binding: WCl4's by at least 2.9 eV. On a real face they may stay, or react in another way.", "one_of_its_routes": "WOCl4(g) → WOCl3(g) + Cl*", "steps": [{"step": "WOCl4(g) → WOCl4*", "values": "as above"}, {"step": "WOCl4* → WOCl3* + Cl*", "values": "as above"}, {"step": "WOCl3* → WOCl3(g)", "rev-vdW-DF2": [3.08, 3.08, -12.4, -6.8, -3.0], "r²SCAN+rVV10": [3.3, 3.3, -14.7, -8.8, -4.6], "optB88-vdW": [3.04, 3.04, -11.9, -6.5, -2.7], "RPBE": [1.39, 1.39, 5.7, 8.1, 9.7], "log10_prefactor": 20.3}]}, "by_thermodynamics": {"about": "Each reactant's most favourable overall reaction by itself or with the film, whatever its rate, among the calculated solids and this network's gases, by rev-vdW-DF2's free energy at 300 °C.", "WOCl4": {"reaction": "3/4 WSi2(s) + WOCl4(g) → 1/2 SiO2(s) + 7/4 W(s) + SiCl4(g)", "electronic energy, and free energy at 200, 300 and 400 °C with each gas at 1 bar, in eV": {"rev-vdW-DF2": [-2.84, -2.66, -2.63, -2.59], "r²SCAN+rVV10": [-3.29, -3.11, -3.08, -3.04], "optB88-vdW": [-3.0, -2.83, -2.79, -2.76], "RPBE": [-2.39, -2.21, -2.18, -2.15]}, "agreement": "The functionals agree on the sign at 300 °C, where they differ by up to 0.90 eV, or 34% of its mean size."}, "SiH2Cl2": {"reaction": "SiH2Cl2(g) → 1/2 Si(s) + 1/2 SiCl4(g) + H2(g)", "electronic energy, and free energy at 200, 300 and 400 °C with each gas at 1 bar, in eV": {"rev-vdW-DF2": [-0.11, -0.29, -0.31, -0.35], "r²SCAN+rVV10": [-0.09, -0.27, -0.3, -0.33], "optB88-vdW": [-0.08, -0.26, -0.29, -0.32], "RPBE": [0.05, -0.13, -0.16, -0.19]}, "agreement": "The functionals agree on the sign at 300 °C, where they differ by up to 0.15 eV, or 57% of its mean size."}}, "decomposition_in_the_gas": {"method": "Single points in Gaussian bases in our DFT code, on PBE0-D3(BJ) structures, for the single steps that a search with the learned potential OrbMol-v2 found likeliest. Saddles have transition-state theory's rates, and bonds that break without one a ceiling, from rejoining at every collision. The rates are for 10 Pa of the vapour in 100 Pa of N2, and are forward ones alone, so less is lost where the products rejoin. Surfaces, chains and routes of several steps aren't counted, and can be far faster. Against 5 measured rates of silanes' and aluminium alkyls' eliminations at high pressure, the rates were off by a mean factor of 18.1 in ωB97M-V, 19.8 in PBE0-D3(BJ) and 86.0 in r²SCAN-D4. As free-energy barriers, in ωB97M-V, 8 differences between them of over 0.2 eV (0.68 on average) were 29% off, and 100% had the right sign. So ωB97M-V missed our pass mark (tenfold, with differences under 50% off and 85% right in sign). No transition metal's rate was checked, nor the slowing at low pressure. These rates aren't in the simulation.", "WOCl4": {"fastest_at_400_°C": "WOCl4 → WOCl3 + Cl", "log10 of a ceiling on the calculated channels' forward rate per second at 200, 300 and 400 °C": {"ωB97M-V": [-11.9, -7.3, -4.2], "PBE0-D3(BJ)": [-13.7, -8.6, -5.3], "r²SCAN-D4": [-15.8, -10.2, -6.5], "ωB97M(2)": [-13.5, -8.5, -5.1], "CCSD(T)": [-12.6, -7.8, -4.6]}}, "SiH2Cl2": {"fastest_at_400_°C": "SiH2Cl2 → SiHCl + HCl", "log10 of the calculated channels' forward rate per second at 200, 300 and 400 °C": {"ωB97M-V": [-18.9, -13.3, -9.4], "PBE0-D3(BJ)": [-17.4, -12.1, -8.4], "r²SCAN-D4": [-18.2, -12.7, -8.9], "ωB97M(2)": [-19.7, -14.0, -10.0], "CCSD(T)": [-19.3, -13.6, -9.7]}}}}, "simulated_growth": {"about": "Simulated every 25 °C. Growth is the metal's atoms a nm² in the last cycle, and counts from 0.15. It's unlimited, as in chemical vapour deposition, if it's over 30 or if a dose of the precursor by itself still deposits over a quarter as much after 200 to 1,900 s of it, on the shared steps, which lack any traps or routes that this cycle's add. That deposit may then still be changing, by tenfold or more. What one reactant deposits otherwise is named at about that share, and etching is a net loss of the metal. Such rates assume an endless supply of gas. Self-limited growth needn't be saturated, since the cycle may clear the residues that stop a reactant by itself. A window is where growth is self-limited, the metal's share of the deposit is within 9 at.% of the film's, the precursor doesn't go on depositing with its residues, and no foreign solid is named. One is named only if it's favoured at the end of every dose (in unlimited growth, of the precursor's), among the elements and the incomplete set of compounds, nearly all binary, that were calculated. The face also has to hold over one atom a nm² of each of its foreign elements, even if only in whole ligands, so a solid may be favoured within a window too. Of several, the one that gains most for each of its atoms is named, though another may be more stable. Where the cycles swing, and no solid passes that test in all of them, one that passes it in over half of them is named. All four functionals put every checked deposition from a halide, a carbonyl or RuO4 too far uphill, by about half of its enthalpy's mean size, so a lack of growth, or etching, may be false even where they agree.", "doubt": "SiO or WOCl3 leaves as fast as its vapour pressure in the model allows at 550 to 625 °C in rev-vdW-DF2; 150 and 550 to 650 °C in optB88-vdW. That rate is an upper bound, and the pressure can be several powers of ten off, so any etching, onset or end of growth there is unsure. Near or below the simulated amounts of O*, DFT's layers rebuild the face or react, so their saturation is unsure, and a real face may go on reacting.", "rev-vdW-DF2": {"outcomes": {"50 to 550 °C": "no growth of WSi2, with solid SiO2 favoured", "575 to 650 °C": "etching; a dose converts or removes nearly all of the main solid within reach, so the amounts may depend on that assumed depth"}, "°C": [100, 150, 200, 250, 300, 350, 400], "W in a cycle": [0, 0.027, 0.011, 0.01, 0, 0, 0], "Si in a cycle": [0, -0.056, 0, 0, 0.13, 0.0056, 0.0066], "W from the precursor alone": [0.0052, 0, 0, 0, "etches all within reach", "etches all within reach", "etches all within reach"], "still_changing_in_the_last_cycle": "250 and 325 °C", "where_the_film_loses_almost_only_Si,_which_can't_last": "125 °C", "earlier_cycles_that_did_grow_where_the_last_doesn't,_if_ten_or_more": {"175 °C": 22, "300 °C": 17, "325 °C": 22, "350 °C": 14, "375 °C": 13, "400 °C": 11}, "where_the_layer_swings_from_cycle_to_cycle_so_that_the_last_ones'_mean_is_given": "575 °C", "at_400_°C_where_the_cycles_give_no_growth": {"left_on_each_nm2": {"O*": 14, "SiO*": 5.2, "Si*": 1.3, "H*": 0.2}, "most_limiting_step": "The face is still slowly filling with O, of which the doses remove less than they bring."}}, "r²SCAN+rVV10": {"outcomes": {"50 to 650 °C": "no growth of WSi2, with solid SiO2 favoured"}, "°C": [100, 150, 200, 250, 300, 350, 400], "W in a cycle": [0, 0, 0, 0, 0, 0, 0.017], "Si in a cycle": [0, 0, 0, -0.013, -0.047, 0.015, 0.034], "W from the precursor alone": [0, 0, 0, 0, 0, 0, -0.3], "still_changing_in_the_last_cycle": "275 to 300, 350 and 400 to 575 °C", "where_the_film_loses_almost_only_Si,_which_can't_last": "225 to 250 °C", "at_400_°C_where_the_cycles_give_no_growth": {"left_on_each_nm2": {"O*": 16, "SiCl3*": 1.8, "H*": 1.1, "SiO*": 0.53}, "most_limiting_step": "The face is still slowly filling with O, of which the doses remove less than they bring."}}, "optB88-vdW": {"outcomes": {"50 to 150 °C": "no growth of WSi2, with solid SiO2 favoured", "175 °C": "no growth of WSi2", "200 to 550 °C": "no growth of WSi2, with solid SiO2 favoured", "575 to 600 °C": "self-limited growth, with solid SiO2 favoured", "625 to 650 °C": "etching; a dose converts or removes nearly all of the main solid within reach, so the amounts may depend on that assumed depth"}, "°C": [100, 150, 200, 250, 300, 350, 400], "W in a cycle": [0, 0.046, 0, 0, 0, 0.012, 0], "Si in a cycle": [0, -0.11, 0, 0, 0.063, 0.023, 0.0056], "W from the precursor alone": [0, 0.013, 0, 0, 0, "etches all within reach", "etches all within reach"], "still_changing_in_the_last_cycle": "325 to 375 °C", "earlier_cycles_that_did_grow_where_the_last_doesn't,_if_ten_or_more": {"300 °C": 10, "375 °C": 12, "400 °C": 11}, "at_400_°C_where_the_cycles_give_no_growth": {"left_on_each_nm2": {"O*": 14, "SiO*": 4.7, "Si*": 2.6, "H*": 0.5}, "most_limiting_step": "The face is still slowly filling with O, of which the doses remove less than they bring."}}, "RPBE": {"outcomes": {"50 to 350 °C": "no growth of WSi2, with solid SiO2 favoured", "375 to 500 °C": "no growth of WSi2", "525 to 650 °C": "self-limited growth, off the film's composition"}, "°C": [100, 150, 200, 250, 300, 350, 400], "W in a cycle": [0, 0, 0, 0, 0.018, 0, 0.01], "Si in a cycle": [0, 0, 0, -0.012, -0.053, 0, 0], "W from the precursor alone": [0, 0, 0, 0, 0.019, 0, -0.0064], "still_changing_in_the_last_cycle": "325 °C", "earlier_cycles_that_did_grow_where_the_last_doesn't,_if_ten_or_more": {"350 °C": 10, "375 °C": 22, "400 °C": 18}, "at_400_°C_where_the_cycles_give_no_growth": {"left_on_each_nm2": {"O*": 4.7, "Cl*": 2.8, "H*": 0.35}, "most_limiting_step": "WOCl3* → WOCl2* + Cl*, in the dose and purge of WOCl4. Its barrier on the bare face is 0.05 eV. Made ten times faster both ways, it raises the growth a few cycles later from 0.011 to 0.022, the most of 6 tried that pile up no residue. Over the last 20 of 200 more cycles the mean growth is 0.024 with that haste, and 0.015 without."}}, "rev-vdW-DF2, if every adsorbate crowds every other": {"50 to 275 °C": "no growth of WSi2, with solid SiO2 favoured", "300 °C": "etching, with solid SiO2 favoured", "325 to 425 °C": "etching", "450 to 650 °C": "etching; a dose converts or removes nearly all of the main solid within reach, so the amounts may depend on that assumed depth"}, "rev-vdW-DF2, if a metal atom can join or leave the film with one halogen, as at a kink": {"50 to 550 °C": "no growth of WSi2, with solid SiO2 favoured", "575 to 650 °C": "etching; a dose converts or removes nearly all of the main solid within reach, so the amounts may depend on that assumed depth"}}, "one_simulated_cycle": {"about": "Cycle 100 of rev-vdW-DF2's simulation at 400 °C, on each nm². Only the largest amounts are given.", "doses": [{"dose": "WOCl4", "gases_given_off_less_taken_up": {"WOCl4(g)": -0.056, "H2(g)": 0.054, "WOCl3(g)": 0.052, "SiCl2(g)": 0.033}, "left_after_its_purge": {"O*": 14, "SiO*": 5.3, "Si*": 1.2, "H*": 0.095}, "change_in_solids": {}}, {"dose": "SiH2Cl2", "gases_given_off_less_taken_up": {"SiH2Cl2(g)": -6.8, "SiCl2(g)": 6.7, "H2(g)": 6.7, "HCl(g)": 0.078}, "left_after_its_purge": {"O*": 14, "SiO*": 5.2, "Si*": 1.3, "H*": 0.2}, "change_in_solids": {}}]}, "simulated_window_up_to_400_°C": {"rev-vdW-DF2": "none", "r²SCAN+rVV10": "none", "optB88-vdW": "none", "RPBE": "none", "agreement": "No functional has one.", "rev-vdW-DF2, if every adsorbate crowds every other": "none", "rev-vdW-DF2, if a metal atom can join or leave the film with one halogen, as at a kink": "none"}}